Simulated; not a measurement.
{"formula": "Ba8RhPdPt2", "space_group": "Cmmm", "property": "relaxed structure and formation energy", "method": {"name": "r²SCAN", "program": "our DFT code", "known_error": "On alloys and other crystals with few anions or none in our tests, it missed measured formation enthalpies by 0.05 eV per atom and volumes by 1.5% on average. Its competing phases and elements may have used any of our builds. Put on one zero, their energies agreed within 0.13 meV per atom in nine of ten, but about one magnetic run in fifty ended in another state."}, "notes": ["A learned potential took the relaxation's first steps, and DFT finished it. No distortion of lower symmetry was looked for, except any that an order of spins or orbitals brings, so the crystal may be unstable against one.", "The values with spin–orbit coupling rest on a further run, with no atom moved. All the others leave it out. In our tests on six compounds, our DFT code and VASP differed by 0.01 eV per atom on average in the coupling's effect on the formation energy.", "The hull is built from a list of measured and predicted phases of these elements, in the same method. Most of those were relaxed by a learned potential and then loosely by DFT, which in a few left the potential's cell as it was.", "In our tests the cohesive energies of 22 transition metals missed by 0.4 eV per atom on average, and a compound carries its elements' errors in proportion.", "The states at the Fermi level are averaged over about 0.1 eV.", "A label such as Ba1 counts that element's sites, in the structure's order.", "The formation energy is relative to bcc Ba, fcc Rh, fcc Pd (ferromagnetic in r²SCAN, unlike the real metal; the moments lower that metal by about 10 meV per Pd atom) and fcc Pt.", "Our list of phases has no other structure of this formula, so none was compared."], "structure": {"cell": {"a": 10.564, "b": 10.594, "c": 9.262}, "sites": [["Ba", "4i", 0, 0.2951, 0], ["Ba", "4j", 0, 0.3034, 0.5], ["Ba", "8o", 0.1993, 0, 0.2422], ["Rh", "2a", 0, 0, 0], ["Pd", "2d", 0, 0, 0.5], ["Pt", "4l", 0, 0.5, 0.2484]], "relaxed_in": "r²SCAN", "before_relaxation": {"source": "a calculated one from the Alexandria database", "space_group": "P2/m", "cell": {"a": 7.467, "b": 9.348, "c": 7.581, "beta": 90.1}, "sites": [["Ba", "2m", 0.2737, 0, 0.6819], ["Ba", "2n", 0.2821, 0.5, 0.676], ["Ba", "4o", 0.2214, 0.2431, 0.1787], ["Rh", "1a", 0, 0, 0], ["Pd", "1b", 0, 0.5, 0], ["Pt", "2l", 0.5, 0.2484, 0.5]]}}, "values": {"formation_energy_eV_per_atom": -0.524, "energy_above_hull_meV_per_atom": 10, "cohesive_energy_eV_per_atom": 3.62, "band_gap_eV": 0.0, "states_at_fermi_level_per_eV_per_atom": 0.43, "unenhanced_sommerfeld_coefficient_mJ_per_K2_per_mol_of_atoms": 1.01, "density_g_per_cm3": 5.44, "volume_Å3_per_atom": 43.19, "magnetic_order": "none", "formation_energy_with_spin_orbit_eV_per_atom": -0.497, "band_gap_with_spin_orbit_eV": 0.0, "states_at_fermi_level_with_spin_orbit_per_eV_per_atom": 0.44, "dimensions_of_bonding": 3, "is_polar": false, "nearest_neighbours_Å": {"Ba–Rh": 3.08, "Ba–Pt": 3.13, "Ba–Pd": 3.18}, "neighbours": {"Ba1": "1 Rh at 3.13 Å and 2 Pt at 3.16 Å", "Ba2": "2 Pt at 3.13 Å and 1 Pd at 3.21 Å", "Ba3": "1 Rh at 3.08 Å, 1 Pt at 3.18 Å and 1 Pd at 3.18 Å", "Rh": "6 Ba (4 at 3.08 and 2 at 3.13 Å) [octahedron, angles 86 to 94°]", "Pd": "6 Ba (4 at 3.18 and 2 at 3.21 Å) [octahedron, angles 83 to 97°]", "Pt": "6 Ba (2 at 3.13, 2 at 3.16 and 2 at 3.18 Å) [octahedron, angles 84 to 95°]"}, "lowest_mixture_of_other_formulas": [{"formula": "Ba2Pt", "space_group": "R-3m", "share_of_atoms": 0.5, "formation_energy_eV_per_atom": -0.723, "structure_is_from": "Alexandria"}, {"formula": "Ba3Rh", "space_group": "C2/m", "share_of_atoms": 0.333, "formation_energy_eV_per_atom": -0.224, "structure_is_by_analogy": true}, {"formula": "BaPd", "space_group": "P6_3/mmc", "share_of_atoms": 0.167, "formation_energy_eV_per_atom": -0.589, "structure_is_from": "the Materials Project"}], "energy_above_that_mixture_meV_per_atom": 10}, "notes_on_the_results": {"notes": ["The crystal's relaxation began in space group P2/m with 12 atoms in the primitive cell, and ended within 0.03 Å of the higher symmetry of space group Cmmm.", "No lower state came from starting with parallel spins."]}, "run_times": {"relaxation_and_ground_state": ["The learned potential PET-MAD, first guess at the structure, which DFT may not use (12 atoms): 12 s on 4 vCPUs (AMD EPYC).", "Our DFT code, r²SCAN single point, 2 runs (12 atoms): 17 s (72 k-points, light settings) and 51 s (24 k-points, spin-polarised) on 4 vCPUs (AMD EPYC).", "Our DFT code, r²SCAN single point, 2 runs (12 atoms, 72 k-points, spin-polarised, light settings): 16 to 23 s each on 16 vCPUs.", "Our DFT code, r²SCAN relaxation, 3 runs (12 atoms): from 13 s (72 k-points, 2 steps) to 29 s (72 k-points, 7 steps) on 16 vCPUs (AMD EPYC), summing to 61 s.", "Our DFT code, r²SCAN single point with band energies (12 atoms, 96 k-points, bands at 164 k-points): 38 s on 16 vCPUs (AMD EPYC).", "Our DFT code, r²SCAN single point with density of states (12 atoms, 32 k-points, 256-point k-mesh for the density of states): 18 s on 16 vCPUs (AMD EPYC).", "Our DFT code, r²SCAN+SOC single point with density of states (12 atoms, 32 k-points, 256-point k-mesh for the density of states): 49 s on 16 vCPUs (AMD EPYC).", "Together these used 60 vCPU-minutes."]}}